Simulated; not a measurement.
{"formula": "O", "space_group": "Fmmm", "property": "Bader charges", "method": {"name": "r²SCAN+rVV10, with Bader's analysis of the density", "program": "our DFT code", "known_error": "In our tests on over 100 crystals, our DFT code's and VASP's mean charges of an element differed by 0.01 e in the median, and by about 0.3 e at most, in perchlorates, where our DFT code's match a calculation with all the electrons."}, "notes": ["A Bader charge is not an oxidation state: in a salt it's usually smaller, and in an alloy it also counts how the atoms share the space.", "Our own script averages the atoms' charges, and gives any maximum of the density on a bond between two like atoms of a non-metal or metalloid to those atoms.", "The remaining notes are on the crystal's structure and ground state.", "Where the moments lie on non-metals, the gap in r²SCAN+rVV10 can be far narrower than a hybrid functional's.", "r²SCAN+rVV10 can choose the wrong magnetic order, or give one to a crystal that really has none."], "values": {"mean_charges_e": {"O": 0.0}, "mean_basin_volumes_Å3": {"O": 13.7}}, "structure": {"cell": {"a": 3.349, "b": 4.435, "c": 7.37}, "sites": [["O", "8i", 0, 0, 0.0818]], "relaxed_in": "r²SCAN+rVV10", "starting_structure": "a calculated one from the Materials Project"}, "ground_state": {"method": "r²SCAN+rVV10", "program": "our DFT code", "energy_above_hull_meV_per_atom": 0, "magnetic_order": "antiferromagnetic"}, "notes_on_the_results": {"notes": ["The remaining notes are on the crystal's structure and ground state.", "The crystal's relaxation began in space group R-3m with 2 atoms in the primitive cell, and didn't keep that symmetry."]}, "run_times": {"this_property": ["Our DFT code, r²SCAN+rVV10 single point with Bader charges (4 atoms, 686 k-points, spin-polarised): 12 s on 4 vCPUs (AMD EPYC)."]}}